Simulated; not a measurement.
{"material": "amorphous B₃₄Al₃₃Si₃₃ oxide", "family": "silicate glasses and oxynitrides", "design": {"base": "Si", "second": "B", "second_percent": 34, "third": "Al", "third_percent": 33, "fourth": null, "fourth_percent": 0, "nitrogen": 0}, "nominal_atomic_percent": {"Al": 12.38, "B": 12.76, "O": 62.48, "Si": 12.38}, "method": "One cell of this glass, which learned potentials quenched from the melt and DFT then relaxed. One cell's values scatter about the glass's. Springs kept the hot anions from pairing. So fast a quench leaves more disorder than a real glass has, and the composition may really crystallise or unmix. VASP then calculated the cells in r²SCAN+rVV10 at one k-point, without spin. A cell counts as relaxed if no force is over 0.15 eV/Å. A learned potential proposes how the ions follow a strain or a field, and directions in which it slides are pinned. That can leave one cell's modulus a fifth too high. The moduli are Voigt's averages, an upper bound. Neighbours are counted within 1.32 times the cation's usual distance to its three nearest anions, and their means are over the cations. The mean bond length averages each kind of bond's median. The formation energy is from the elements' crystals and molecules, whose runs had their own cutoff and k-meshes, with no correction. The electrons' responses are plain r²SCAN's. The spectrum is of independent electrons on a finer mesh, with the empty bands raised by HSE06's shift. Tauc's line is fitted where α is 30,000 to 200,000 per cm, and no gap is given where it ends well below the cells' lowest transitions. The index is at 633 nm, from ε∞ in a finite field, with that spectrum's dispersion.", "check_against_measurements": {"summary": "Against measurements on dense films and bulk glasses of oxides and oxynitrides, this method's mean error, and its root-mean-square error in a change, were: density 1% low and 5% (45 cases); Young's modulus 18% low and 21% (29 cases); index 1% high and 3% (34 cases); dielectric constant κ 3% low and 37% (76 cases); Tauc gap 13% low and 23% (31 cases, and 1 with no value). Over amorphous materials of all sorts, they were 1% high and 2% for 50 bond lengths, and 1% high and 13% for 53 coordination numbers. No formation energy or thermal conductivity was compared.", "properties": {"density": {"bar": "met", "least_change_taken_as_resolved": "12%"}, "Young's modulus": {"bar": "missed, with an error in a change of 21% (23% among films), against a bar of 11% and 64% for predicting no change", "least_change_taken_as_resolved": "26%"}, "refractive index": {"bar": "missed, with an error in a change of 4.1% among films, against a bar of 3.5% and 19% for predicting no change", "least_change_taken_as_resolved": "7%"}, "dielectric constant κ": {"bar": "missed, with an error in a change of 37% (45% among films), against a bar of 15% and 90% for predicting no change", "least_change_taken_as_resolved": "57%"}, "Tauc gap": {"bar": "missed, with an error in a change of 23%, against a bar of 9% and 39% for predicting no change", "least_change_taken_as_resolved": "26%"}, "mean bond length": {"bar": "missed, with an error in a change of 2.7% among films, against a bar of 2% and 22% for predicting no change", "least_change_taken_as_resolved": "4%"}, "mean coordination number": {"bar": "missed, with an error in a change of 13% (15% among films), against a bar of 10% and 69% for predicting no change", "least_change_taken_as_resolved": "17%"}}}, "atoms_in_the_cell": {"Al": 13, "B": 13, "O": 63, "Si": 12}, "density_g_per_cm3": 2.45, "youngs_modulus_gpa": 82.949, "mean_coordination": 3.842, "mean_bond_length_angstrom": 1.631, "formation_energy_ev_per_atom": -2.874, "static_dielectric_constant": 5.138, "refractive_index": 1.544, "tauc_gap_ev": 7.109, "bulk_modulus_gpa": 57.225, "shear_modulus_gpa": 32.958, "electronic_dielectric_constant": 2.356, "hse06_gap_between_levels_at_gamma_ev": 6.117, "failures": [], "structure_from_the_learned_potential": {"cubic_cell_side_angstrom": 10.763, "positions_angstrom": {"Al": [[9.199, 4.988, 2.424], [7.262, 6.419, 1.184], [6.847, 1.317, 5.299], [10.454, 4.959, 5.703], [1.671, 0.386, 0.01], [8.566, 8.293, 3.01], [8.653, 3.078, 6.715], [7.071, 9.317, 0.422], [7.978, 0.645, 2.85], [1.608, 8.48, 9.811], [7.414, 4.715, 5.033], [9.976, 10.032, 0.856], [9.356, 8.647, 8.939]], "B": [[0.71, 4.222, 3.247], [7.459, 3.758, 0.33], [2.209, 0.134, 7.926], [2.293, 2.403, 3.375], [3.06, 2.087, 6.784], [5.268, 10.365, 6.887], [0.703, 2.568, 6.691], [7.684, 1.308, 0.143], [4.969, 2.969, 7.633], [1.431, 3.285, 10.26], [5.701, 8.78, 2.989], [8.874, 9.857, 4.917], [10.317, 2.999, 8.83]], "O": [[6.28, 5.909, 5.462], [5.47, 9.859, 0.055], [0.752, 5.766, 6.835], [5.468, 0.396, 5.837], [3.563, 1.965, 3.555], [10.701, 3.705, 2.142], [6.928, 8.656, 2.226], [1.44, 10.624, 6.838], [4.146, 9.556, 6.983], [1.919, 2.432, 6.099], [7.584, 0.326, 1.109], [9.925, 9.972, 8.009], [9.078, 3.266, 8.407], [8.718, 8.53, 4.705], [7.858, 10.734, 4.504], [5.75, 6.14, 1.899], [8.016, 1.256, 6.916], [6.688, 5.628, 8.817], [2.487, 7.698, 8.021], [2.021, 2.111, 10.536], [6.902, 7.532, 10.578], [0.446, 8.288, 6.348], [7.661, 0.918, 9.619], [9.299, 9.774, 2.429], [8.788, 4.909, 6.14], [4.049, 7.1, 6.099], [4.938, 1.321, 1.393], [2.082, 10.227, 9.129], [10.73, 5.176, 3.895], [2.291, 7.161, 10.682], [10.433, 3.114, 5.945], [5.97, 2.221, 8.139], [6.228, 3.809, 10.527], [10.648, 0.964, 0.871], [6.382, 1.566, 3.486], [5.576, 8.055, 4.115], [0.688, 9.493, 0.168], [8.797, 9.251, 10.534], [7.187, 3.055, 5.625], [2.962, 10.456, 0.91], [4.611, 4.074, 8.322], [0.503, 2.327, 8.01], [5.143, 3.723, 2.547], [2.079, 4.498, 10.196], [4.144, 5.802, 3.916], [5.233, 7.723, 8.433], [0.043, 3.373, 10.037], [8.806, 6.785, 2.136], [8.013, 2.547, 0.595], [0.182, 7.655, 8.869], [3.185, 5.311, 1.622], [4.22, 2.729, 6.506], [7.948, 4.565, 3.437], [7.985, 7.866, 8.247], [4.81, 9.694, 2.585], [1.903, 3.731, 3.613], [3.075, 1.189, 7.821], [6.181, 10.355, 7.942], [1.293, 1.59, 2.906], [8.142, 4.869, 0.787], [4.421, 5.746, 10.18], [9.299, 1.748, 3.001], [9.991, 10.441, 5.43]], "Si": [[4.512, 10.511, 1.165], [4.026, 8.008, 7.408], [10.634, 1.943, 2.189], [0.04, 9.839, 6.681], [4.562, 5.235, 2.469], [6.999, 0.974, 8.149], [2.932, 5.713, 0.071], [6.701, 7.237, 8.93], [5.047, 6.709, 4.89], [0.959, 7.224, 7.44], [5.475, 4.784, 9.471], [5.004, 2.145, 2.774]]}}, "structure_relaxed_by_dft": {"cubic_cell_side_angstrom": 10.756, "positions_angstrom": {"Al": [[9.19, 4.99, 2.409], [7.254, 6.433, 1.193], [6.841, 1.317, 5.293], [10.444, 4.956, 5.696], [1.669, 0.376, 0.006], [8.567, 8.287, 3.017], [8.646, 3.074, 6.704], [7.07, 9.314, 0.434], [7.962, 0.663, 2.855], [1.609, 8.475, 9.792], [7.407, 4.71, 5.027], [9.975, 10.024, 0.864], [9.354, 8.649, 8.94]], "B": [[0.714, 4.226, 3.249], [7.448, 3.763, 0.331], [2.231, 0.131, 7.918], [2.293, 2.4, 3.391], [3.075, 2.082, 6.765], [5.259, 10.362, 6.884], [0.706, 2.558, 6.684], [7.684, 1.307, 0.145], [4.985, 2.974, 7.608], [1.426, 3.276, 10.258], [5.698, 8.774, 2.992], [8.867, 9.854, 4.924], [10.3, 2.993, 8.827]], "O": [[6.272, 5.898, 5.463], [5.47, 9.849, 0.057], [0.751, 5.75, 6.835], [5.459, 0.397, 5.83], [3.565, 1.959, 3.556], [10.694, 3.704, 2.142], [6.93, 8.641, 2.229], [1.459, 10.61, 6.83], [4.135, 9.551, 6.986], [1.924, 2.419, 6.09], [7.577, 0.326, 1.12], [9.933, 9.969, 8.007], [9.062, 3.258, 8.398], [8.697, 8.524, 4.714], [7.857, 10.737, 4.501], [5.737, 6.149, 1.896], [8.025, 1.249, 6.902], [6.689, 5.628, 8.816], [2.48, 7.698, 8.025], [2.011, 2.1, 10.537], [6.901, 7.533, 10.575], [0.451, 8.278, 6.342], [7.663, 0.911, 9.615], [9.304, 9.765, 2.437], [8.778, 4.9, 6.136], [4.038, 7.094, 6.102], [4.936, 1.324, 1.385], [2.095, 10.214, 9.12], [10.724, 5.18, 3.895], [2.273, 7.157, 10.678], [10.43, 3.114, 5.937], [5.987, 2.227, 8.12], [6.214, 3.809, 10.522], [10.644, 0.961, 0.878], [6.375, 1.564, 3.482], [5.561, 8.045, 4.116], [0.68, 9.492, 0.146], [8.791, 9.253, 10.533], [7.177, 3.051, 5.615], [2.954, 10.446, 0.917], [4.62, 4.077, 8.299], [0.504, 2.323, 8.007], [5.139, 3.723, 2.537], [2.072, 4.492, 10.187], [4.133, 5.792, 3.918], [5.231, 7.719, 8.43], [0.035, 3.369, 10.034], [8.807, 6.784, 2.138], [8.008, 2.551, 0.59], [0.175, 7.65, 8.863], [3.179, 5.306, 1.617], [4.234, 2.727, 6.48], [7.951, 4.556, 3.435], [7.983, 7.875, 8.24], [4.815, 9.698, 2.587], [1.905, 3.731, 3.619], [3.098, 1.19, 7.814], [6.176, 10.355, 7.938], [1.285, 1.586, 2.927], [8.127, 4.879, 0.788], [4.408, 5.747, 10.163], [9.287, 1.757, 3.003], [9.994, 10.433, 5.427]], "Si": [[4.507, 10.506, 1.163], [4.02, 8.002, 7.41], [10.628, 1.942, 2.197], [0.055, 9.834, 6.676], [4.556, 5.234, 2.467], [7.01, 0.976, 8.142], [2.923, 5.71, 0.068], [6.7, 7.238, 8.927], [5.037, 6.702, 4.892], [0.956, 7.211, 7.439], [5.468, 4.784, 9.462], [4.999, 2.146, 2.769]]}}, "run_times": ["melt and quench on the learned potential PET-MAD-S 1.6 (with VASP's single points, to correct its pressure), 6 runs (96 to 104 atoms): 5,415 to 9,594 s each on 4 vCPUs (AMD EPYC, Intel Xeon).", "r²SCAN+rVV10 relaxation in VASP, 6 runs (96 to 104 atoms): 299 to 595 s each on 16 vCPUs (AMD EPYC, Intel Xeon).", "r²SCAN response to a field in VASP, 4 runs (99 to 104 atoms): 935 to 1,406 s each on 16 vCPUs (AMD EPYC, Intel Xeon).", "r²SCAN response to a field in VASP (again, by damped steps, as the Born charges had missed their sum rule), 3 runs (99 to 101 atoms): 1,525 to 1,967 s each on 16 vCPUs (AMD EPYC).", "r²SCAN+rVV10 force constants in VASP, 4 runs (99 to 104 atoms): 338 to 864 s each on 16 vCPUs (AMD EPYC, Intel Xeon).", "r²SCAN+rVV10 elastic constants in VASP, 5 runs (96 to 101 atoms): 774 to 1,507 s each on 16 vCPUs (AMD EPYC, Intel Xeon).", "HSE06 levels in VASP, 4 runs (99 to 104 atoms): 114 to 183 s each on 16 vCPUs (AMD EPYC).", "r²SCAN optical spectrum in VASP, 4 runs (99 to 104 atoms): 418 to 500 s each on 16 vCPUs (AMD EPYC, Intel Xeon).", "r²SCAN+rVV10 elastic constants in VASP, with no result: 1,220 s on 16 vCPUs (AMD EPYC)."]}